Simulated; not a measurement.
{"formula": "V2Te2O9", "space_group": "Fdd2", "property": "surface energy and band edges", "of": {"face": "(1 5 1)", "terminations": ["VO, with TeO at 0.15 Å beneath it as cut", "O, with O at 0.12 Å and Te at 0.21 Å beneath it as cut"]}, "method": {"name": "r²SCAN on a slab", "program": "dft"}, "notes": ["The cut parts a slightly buckled plane of atoms, and a face that ends in the whole plane can have very different values.", "The cut breaks 6.4 V–O (1.75 to 2.34 Å) and 2.1 Te–O (1.87 Å) bonds per nm², for the two new faces together.", "The slab's two sides differ, so its energy and stress are their means, and any pair of numbers is in the order of the terminations.", "The slab is bare and stoichiometric. A learned potential (PET-OMat) chose its cut.", "The values leave out spin–orbit coupling.", "The remaining notes are on the crystal's structure and ground state.", "In our tests on thirteen oxides of pentavalent V, the gap in r²SCAN was from 13% narrower than the measured one to 30% wider, and more often wider."], "caution": "Some of these results are doubtful; see the notes after them.", "structure": {"cell": {"a": 6.82, "b": 28.246, "c": 7.191}, "sites": [["V", "16b", 0.0518, 0.1594, 0], ["Te", "16b", 0.0668, 0.2024, 0.4535], ["O", "8a", 0, 0, 0.1203], ["O", "16b", 0.0036, 0.0961, 0.2053], ["O", "16b", 0.0221, 0.3055, 0.7089], ["O", "16b", 0.035, 0.108, 0.8248], ["O", "16b", 0.1053, 0.2022, 0.8634]], "relaxed_in": "r²SCAN", "starting_structure": "a measured one from the Crystallography Open Database", "slab": {"atoms": 130, "thickness_A": 18.6, "surface_cell": {"a": 4.96, "b": 18.86, "gamma": 95.5}}}, "values": {"mean_surface_energy_J_per_m2": null, "ionisation_energy_eV": null, "electron_affinity_eV": null}, "ground_state": {"method": "r²SCAN", "program": "dft", "energy_above_hull_meV_per_atom": 0, "magnetic_order": "none"}, "notes_on_the_results": {"notes": ["As cut, the slab has an electric field inside, from a polar cut or from charge that passes between its sides, and it wasn't relaxed. Another termination of this face needn't have one. Such a field tilts a slab's levels, and makes its energy depend on its thickness. So its figures are unreliable, and none is given as a value."], "on_the_method": {"known_error": "None applies, since it gives no value."}}, "run_times": {"this_property": ["The learned potential PET-OMat, first guess at the structure, which DFT may not use (26 atoms): 11 s on 4 vCPUs (Intel Xeon).", "The learned potential PET-OMat, screening and relaxations of candidate slabs, 6 runs: from 2.8 min (at most 128 atoms, 1 face) to 14 min (at most 128 atoms, 12 faces) on 16 vCPUs, summing to 34 min.", "r²SCAN relaxation in a fixed cell (26 atoms, 16 k-points, cell with vacuum, 8 steps): 36 s on 4 vCPUs (Intel Xeon 6975P-C).", "r²SCAN relaxation in a fixed cell, 3 runs (cell with vacuum, 10 steps): from 42 s (52 atoms, 16 k-points) to 3.7 min (156 atoms, 6 k-points) on 16 vCPUs (AMD EPYC), summing to 5.7 min.", "r²SCAN single point, 7 runs (26 atoms): from 18 s (50 k-points) to 90 s (60 k-points) on 4 vCPUs, summing to 5.6 min.", "r²SCAN single point, 19 runs: from 17 s (104 atoms, 2 k-points, cell with vacuum) to 13 min (130 atoms, 44 k-points, cell with vacuum) on 16 vCPUs, summing to 76 min.", "r²SCAN single point with band energies, 2 runs (cell with vacuum): 53 s (52 atoms, 25 k-points, bands at 38 k-points) and 6.3 min (156 atoms, 6 k-points, bands at 14 k-points) on 16 vCPUs.", "r²SCAN single point with band energies (26 atoms, 25 k-points, bands at 1 k-point): 22 s on 4 vCPUs (Intel Xeon).", "HSE06 single point with band energies (26 atoms, 25 k-points, bands at 1 k-point): 25 s on 16 vCPUs (AMD EPYC).", "HSE06 single point, 2 runs (cell with vacuum): 20 s (26 atoms, 9 k-points) and 1.9 min (104 atoms, 2 k-points) on 16 vCPUs (AMD EPYC).", "Together these used 34 vCPU-hours.", "These runs were for 8 cuts of its faces together."]}}